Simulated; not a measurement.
{"formula": "Li4Sr2PbSn", "space_group": "Pmm2", "property": "electric field gradients and quadrupole couplings", "method": {"name": "r²SCAN", "program": "dft", "known_error": "In our tests on 74 crystals, 83 quadrupole couplings of various elements lay typically 10% from the measured ones, and within 25% four times in five, though small ones can be far off."}, "notes": ["The gradients are for atoms at rest. Vzz is the tensor's principal value of largest size. A coupling is the size of eQVzz/h, for the isotope's tabulated quadrupole moment Q (Stone, IAEA, INDC(NDS)-0833, 2021). A site's number counts its element's sites in the structure's order.", "Spin–orbit coupling is left out, which can move the gradients at and beside Pb and Sn. In our tests it moved some heavy elements' by next to nothing, and Bi's in Bi₂Se₃ by over half.", "We haven't compared a gradient at Pb with measurement, so the known error doesn't cover it."], "caution": "Some of these results are doubtful; see the notes after them.", "structure": {"cell": {"a": 4.921, "b": 6.739, "c": 6.382}, "sites": [["Li", "2g", 0, 0.209, 0], ["Li", "2h", 0.5, 0.2881, 0.2128], ["Sr", "1a", 0, 0, 0.5054], ["Sr", "1d", 0.5, 0.5, 0.7124], ["Pb", "1b", 0, 0.5, 0.3285], ["Sn", "1c", 0.5, 0, 0.8877]], "relaxed_in": "r²SCAN", "starting_structure": "a calculated one from the Open Quantum Materials Database"}, "values": {"sites": {"Li1": {"Vzz_1e21_V_per_m2": 0.23, "asymmetry": 0.03, "Vzz_axis": "at 53° to its shortest bond (to Li)", "isotope": "7Li", "quadrupole_coupling_size_MHz": 0.227, "highest_NQR_line_MHz": 0.113}, "Li2": {"Vzz_1e21_V_per_m2": 0.23, "asymmetry": 0.12, "Vzz_axis": "at 80° to its shortest bond (to Sn)", "isotope": "7Li", "quadrupole_coupling_size_MHz": 0.225, "highest_NQR_line_MHz": 0.113}, "Sr1": {"Vzz_1e21_V_per_m2": -2.94, "asymmetry": 0.34, "isotope": "87Sr", "quadrupole_coupling_size_MHz": 21.7, "highest_NQR_line_MHz": 3.58}, "Sr2": {"Vzz_1e21_V_per_m2": -3.44, "asymmetry": 0.32, "isotope": "87Sr", "quadrupole_coupling_size_MHz": 25.4, "highest_NQR_line_MHz": 4.19}, "Pb": {"Vzz_1e21_V_per_m2": 18.9, "asymmetry": 0.04}, "Sn": {"Vzz_1e21_V_per_m2": 7.61, "asymmetry": 0.04}}}, "ground_state": {"method": "r²SCAN", "program": "dft", "energy_above_hull_meV_per_atom": 0, "magnetic_order": "none"}, "notes_on_the_results": {"notes": ["At Sr1, Sr2, Pb and Sn, a coarser mesh of k-points may change the gradient by up to a quarter, or by 0.04 × 10²¹ V/m² where it is small."]}, "run_times": {"this_property": ["r²SCAN single point with electric field gradients, 2 runs (8 atoms): 20 s (882 k-points) and 30 s (1,944 k-points) on 16 vCPUs (Intel Xeon)."]}}